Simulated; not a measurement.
{"formula": "Rb3Ce2NdS6", "space_group": "C2/m", "property": "orbital make-up of the electronic states", "method": {"name": "r²SCAN+rVV10, with Löwdin's projections of the states", "program": "our DFT code", "known_error": "In our tests on 61 crystals, our DFT code and VASP agreed within 0.05 eV on a centre and 1 point on a share nine times in ten, but another choice of orbitals often changes a share by 10 to 60% of itself, and typically moves a centre by 0.1 eV, or by 0.3 for an early metal's d and 0.7 for a metal's p."}, "notes": ["Our DFT code projects the states on free atoms' orbitals, made orthogonal by Löwdin's method, and our own script averages over energy, so counts and shares are approximate.", "A shell's centre is the mean energy of the middle 80% of its filled states, over all its element's atoms, and its marks are the means around their 10% and 90% points. Its count includes its share of the bonds, so a formally empty shell has one too.", "Energies are from the valence-band top, and states are counted down to −12 eV, or −17 for Rb 4p, Ce 5d, Nd 5d and S 3p. A shell may have gaps between its marks, so its centre is a mean and needn't be a level. Weight in a distant band can pull a mark far out, and the centre too.", "The shares of the highest filled and the lowest empty state are means over any states that are degenerate with them. Those within 0.3 eV can differ, since a flatter band nearby can outweigh that state.", "The rest of the states lies in shells that aren't named, such as most elements' outer s, or in no orbital, as between the atoms. Most metals' empty p shells aren't projected on, so their neighbours' counts and shares take in part of that weight.", "The d shells of Ce and Nd are wide enough to take in part of the neighbours' states, so their weight in the filled states can be too high.", "These states are calculated without spin–orbit coupling, which would split Ce 4f and Rb 4p.", "The remaining notes are on the crystal's structure and ground state.", "Nd is calculated as trivalent, with its 4f electrons held in the core, so their moment and levels are left out. Its PAW file is pslibrary's, regenerated with an added f projector that was set by agreement with VASP.", "r²SCAN leaves the 4f electron of trivalent Ce at the Fermi level, which can make an insulator a metal. A partly filled 4f shell has several states in r²SCAN, and a calculation can end in one that is up to 0.1 eV per atom above the lowest.", "Beside the open 4f shell of trivalent Ce, Eu or Yb, the gap in r²SCAN+rVV10 usually opens at the 4f levels, and was 4 to 8 times too narrow in our tests on five oxides.", "r²SCAN+rVV10 can choose the wrong magnetic order, or give one to a crystal that really has none."], "caution": "The crystal's structure or ground state is in some doubt; see the notes after the results.", "structure": {"cell": {"a": 7.318, "b": 12.675, "c": 7.993, "beta": 107.77}, "sites": [["Rb", "2a", 0, 0, 0], ["Rb", "4g", 0, 0.3333, 0], ["Ce", "4h", 0, 0.1667, 0.5], ["Nd", "2d", 0, 0.5, 0.5], ["S", "4i", 0.2344, 0, 0.6996], ["S", "8j", 0.2325, 0.3339, 0.6995]], "relaxed_in": "r²SCAN+rVV10", "starting_structure": "a calculated one from the Alexandria database"}, "values": {"filled_shells": {"Rb 4p": {"electrons_per_atom": 6.0, "centre_eV": -11.83, "lower_mark_eV": -12.4, "upper_mark_eV": -11.6}, "Ce 5d": {"electrons_per_atom": 1.7, "centre_eV": null, "lower_mark_eV": null, "upper_mark_eV": -2.8}, "Ce 4f": {"electrons_per_atom": 1.2, "centre_eV": -0.32, "lower_mark_eV": -2.5, "upper_mark_eV": 0.0}, "Nd 5d": {"electrons_per_atom": 1.7, "centre_eV": null, "lower_mark_eV": null, "upper_mark_eV": -2.8}, "S 3p": {"electrons_per_atom": 4.9, "centre_eV": -3.06, "lower_mark_eV": -3.9, "upper_mark_eV": -2.3}}, "shares_within_0.3_eV_of_the_valence_band_top_percent": {"Ce 4f": 99}, "shares_within_0.3_eV_of_the_conduction_band_bottom_percent": {"Ce 4f": 72, "Ce 5d": 12, "Nd 5d": 8, "S 3p": 2, "the rest": 5}, "shares_of_the_highest_filled_state_percent": {"Ce 4f": 100}, "shares_of_the_lowest_empty_state_percent": {"Ce 5d": 46, "Nd 5d": 26, "S 3p": 7, "the rest": 20}, "other_spins_edge_below_the_valence_band_top_eV": 2.03, "other_spins_edge_above_the_conduction_band_bottom_eV": 0.1, "top_and_bottom_have_opposite_spins": false}, "ground_state": {"method": "r²SCAN+rVV10", "program": "our DFT code", "energy_above_hull_meV_per_atom": 0, "magnetic_order_without_the_4f_moments_of_Nd": "ferromagnetic", "kind_of_order_is_decided_in_this_method": false}, "notes_on_the_results": {"notes": ["Part of Ce 5d lies far down, among the s bands, which pull its lower mark down to −12.7 eV, and can pull its centre too, which comes out at −4.40 eV, so neither is given as a value.", "Part of Nd 5d lies far down, among the s bands, which pull its lower mark down to −12.0 eV, and can pull its centre too, which comes out at −4.21 eV, so neither is given as a value.", "The highest energy at which Rb 4p holds most of the states is −11.35 eV, and the next band begins 6.90 eV above that.", "The remaining notes are on the crystal's structure and ground state.", "The magnetic order is undecided, since the lowest states are too close to rank with confidence."]}, "run_times": {"this_property": ["Our DFT code, r²SCAN+rVV10 single point with density of states (12 atoms, 100 k-points, 648-point k-mesh for the density of states, spin-polarised): 46 s on 16 vCPUs (AMD EPYC)."]}}